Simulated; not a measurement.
{"formula": "NaBaSbS3", "space_group": "P2_1/c", "property": "band gap under pressure", "method": {"name": "r²SCAN+rVV10, from cells of slightly less and more volume with the shape and atoms relaxed, at 0 K", "program": "dft", "known_error": "In our tests of r²SCAN on nine mostly stiff crystals without moments, the gap's dE/d ln V was on average 1.0 eV from the measured one and its dE/dP 7 meV per GPa, though a soft crystal's error per GPa can be many times that."}, "notes": ["The slopes leave out spin–orbit coupling, which can change them.", "The remaining notes are on the crystal's structure and ground state.", "The gap in r²SCAN+rVV10 is typically 20 to 30% too narrow, by our tests."], "caution": "Some of these results are doubtful; see the notes after them.", "structure": {"cell": {"a": 6.059, "b": 14.215, "c": 7.785, "beta": 105.29}, "sites": [["Na", "4e", 0.2471, 0.2098, 0.0674], ["Ba", "4e", 0.3319, 0.5816, 0.7266], ["Sb", "4e", 0.127, 0.5976, 0.1656], ["S", "4e", 0.1946, 0.0421, 0.8581], ["S", "4e", 0.2414, 0.7175, 0.3924], ["S", "4e", 0.2866, 0.1199, 0.3901]], "relaxed_in": "r²SCAN+rVV10", "starting_structure": "a measured one from the Crystallography Open Database"}, "values": {"gap_slope_with_pressure_meV_per_GPa": -29.0, "gap_slope_with_log_volume_eV": 0.99, "least_direct_gap_slope_with_log_volume_eV": 0.99, "hydrostatic_bulk_modulus_GPa": 34.0}, "ground_state": {"method": "r²SCAN+rVV10", "program": "dft", "energy_above_hull_meV_per_atom": 0, "band_gap_eV": 2.29, "band_gap_with_spin_orbit_eV": 2.22, "magnetic_order": "none"}, "notes_on_the_results": {"notes": ["With 2% less and more volume (steps of 0.02 in ln V), and the shape and atoms relaxed, the pressure changes by +0.71 and −0.64 GPa, which is a bulk modulus of 34.0 GPa. Each 1% of volume changes a by 0.31%, b by 0.31% and c by 0.41%, and the angles too.", "The r²SCAN+rVV10 gap changes by −21 meV when squeezed and by +18 meV when stretched, so dE/d ln V is 0.99 eV and dE/dP is −29.0 meV per GPa.", "The gap stays direct, so the least direct gap has nearly the same slope.", "A slope of under 1 eV in the volume is within the method's error, so even its sign is unsure."]}, "run_times": {"this_property": ["r²SCAN+rVV10 relaxation in a fixed cell, 7 runs (24 atoms, 72 k-points): from 22 s (1 step) to 73 s (5 steps) on 16 vCPUs (Intel Xeon), summing to 5.8 min.", "r²SCAN+rVV10 single point with band energies, 3 runs (24 atoms, bands at 48 k-points): from 14 s to 27 s (both of those: 20 k-points) on 16 vCPUs (Intel Xeon), summing to 66 s.", "Together these used 1.8 vCPU-hours."]}}